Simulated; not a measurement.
{"formula": "Y3AlS6", "space_group": "Cmc2_1", "property": "effective masses", "method": {"name": "r²SCAN without spin–orbit coupling or phonons, as the bare bands' conductivity masses, averaged over each edge's carriers at 300 K", "program": "The DFT code and BoltzTraP2 26.3.1", "known_error": "In our tests against HSE06 with spin–orbit coupling, r²SCAN's mean masses were 8% off for the electrons of 12 semiconductors and 13% off for the holes of nine, which were mostly too light."}, "notes": ["A carrier's mass is the harmonic mean over directions.", "The distance to the next band is the least at one k-point, among the states within 0.1 eV of the edge.", "Coordinates of k are in the reciprocal axes of the conventional cell.", "The remaining notes are on the crystal's structure and ground state.", "The gap in r²SCAN is typically 20 to 30% too narrow, by our tests."], "structure": {"cell": {"a": 10.691, "b": 13.279, "c": 6.44}, "sites": [["Y", "4a", 0, 0.0988, 0], ["Y", "8b", 0.1846, 0.3997, 0.0864], ["Al", "4a", 0, 0.2995, 0.6271], ["S", "4a", 0, 0.2837, 0.2795], ["S", "4a", 0, 0.4575, 0.7654], ["S", "8b", 0.1627, 0.0296, 0.2924], ["S", "8b", 0.1635, 0.2333, 0.7988]], "relaxed_in": "r²SCAN", "starting_structure": "a calculated one from the Alexandria database"}, "values": {"electron_mass_mₑ": 0.8, "electron_masses_by_direction_mₑ": {"along a": 0.35, "along b": 1.8, "along c": 3.1}, "electron_density_of_states_mass_mₑ": 1.3, "effective_density_of_conduction_states_at_300_K_per_cm3": 3.5e+19, "conduction_bottom_at": "zone-boundary point k = (0, 1, 0)", "distance_to_the_next_conduction_band_eV": 0.54, "hole_mass_mₑ": 1.7, "hole_masses_by_direction_mₑ": {"along c": 0.65, "along a": 5.5, "along b": 31}, "hole_density_of_states_mass_mₑ": 5.1, "effective_density_of_valence_states_at_300_K_per_cm3": 2.9e+20, "valence_top_at": "zone-boundary point k = (0, 1, 0)", "distance_to_the_next_valence_band_eV": 0.0}, "ground_state": {"method": "r²SCAN", "program": "dft", "energy_above_hull_meV_per_atom": 0, "magnetic_order": "none"}, "run_times": {"this_property": ["r²SCAN single point with band energies, 6 runs (20 atoms, 24 k-points): from 13 s (bands at 27 k-points) to 59 s (bands at 320 k-points) on 16 vCPUs (AMD EPYC), summing to 4.0 min.", "BoltzTraP2, band interpolation and Boltzmann transport (20 atoms, 8 bands, 678 irreducible k-points): 12 s on 4 vCPUs (AMD EPYC).", "Together these used 66 vCPU-minutes."]}}